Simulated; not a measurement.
{"formula": "BAs", "crystal": "BAs", "space_group": "F-43m", "property": "how much a point defect lowers the lattice thermal conductivity", "of": {"defect": "Ta between the atoms", "charge": 1, "unpaired_electrons": 0, "masses_amu": {"Ta": 180.9}, "1e20_per_cm3_as_percent_of_the_atoms": 0.14}, "series": ["Defects between the atoms in BAs, at a charge of +1, as scatterers of heat", "Ta between the atoms in BAs, at each charge, as a scatterer of heat", "Ta between the atoms in different crystals, at a charge of +1, as a scatterer of heat"], "method": {"programs": "VASP 6.6.1 for the forces, phono3py 4.13 for three-phonon scattering and the Boltzmann equation, FourPhonon 1.3 for four-phonon scattering, and our own scripts for the sum over the three lowest branches, isotope scattering (by Tamura's formula), relaxations, force constants and T-matrix", "steps": ["The defect's spin and starting structure were taken from a separate search of ours in VASP, among several structures. By that search's energies in r²SCAN, set against HSE06's band edges, this is its stable charge for Fermi levels from 0.1 to 1.01 eV above the valence-band top, in a gap of 1.83 eV.", "It was relaxed in r²SCAN in supercells of 64 and 216 sites, and from r²SCAN's structure in HSE06 and in PBEsol in 64, each at that method's own lattice constants, in a uniform background charge. Since one k-point can distort a defect in the small supercell, r²SCAN relaxed it there with 4 symmetric ones, and the force that one alone then leaves was taken out of the other two methods' relaxations. Its distances and stretching constants are given for the large supercell in r²SCAN, and for the small one in the other two.", "In each of those, force constants were calculated for the guest and its first neighbours, and for any far-moved or spin-bearing atoms and their neighbours, by moves of ±0.02 Å, with symmetry used for equivalent atoms. HSE06 and PBEsol take the change from the small supercell to the large one from r²SCAN. Further out, to about 9 Å, the change in the force constants comes from the defect's strain and the pure crystal's third-order constants.", "Each phonon's rate of scattering is the T-matrix's, which holds to all orders for one defect in an endless crystal (after Mingo and others, 2010). It's averaged over the defect's orientations, multiplied by the concentration, and added to the phonon's other rates. A rate that is given for a frequency is a weighted mean over the phonons within about 12% of it, each scaled to it as the fourth power (or within about 20% and as the square, for the pure crystal's). So near a sharp resonance it can be far from the rate at that very frequency. Mass and bonds interfere, so their separate parts don't add up to the whole. A resonance here is a frequency at which one scattering channel's phase shift rises through an odd multiple of π/2, where that channel scatters as strongly as it can. It may be sharp or very broad, and is counted only if the shift goes on by at least 0.1π before it falls back. The shifts are found with the crystal's spectrum smoothed over about 0.2% of its highest frequency, so a resonance that needs a sharper feature of that spectrum, such as a flat band's edge, isn't counted. In 200 tests on coarser grids of frequencies and wavevectors, 96% gave the same result within 3%. In the others the lowest resonance moved by up to 60%, or was found on only one grid.", "The pure crystal was relaxed in each method, at 0 K and with no thermal expansion. HSE06's was relaxed in r²SCAN with the hybrid's change in the forces and stress added, as found in a supercell of 64 atoms.", "Its harmonic force constants come from moving each atom by ±0.02 Å, in r²SCAN in a supercell of 216 atoms. HSE06's and PBEsol's are those, plus the method's own difference from r²SCAN in 64 atoms. Each supercell has one k-point, away from Γ, and a cutoff of 420 eV. The dipoles' long-range part has VASP's Born charges in PBEsol, and the electronic permittivity in r²SCAN from our DFT code.", "Its third- and fourth-order constants were fitted to the forces in small, randomly shaken supercells, in r²SCAN and in PBEsol. HSE06 has no fit of its own. It takes r²SCAN's, with the third order multiplied by 1.04, the ratio of the two methods' cubic forces in one shaken supercell.", "The conductivity is the lattice's alone, with three-phonon, four-phonon and natural isotope scattering, and is a mean over directions unless one is named. Relaxation times were summed over a mesh of 29,791 wavevectors, except in the three lowest branches, which our own script summed over 6,000 distinct ones that crowd towards Γ. There the three- and four-phonon rates are interpolated, with the three-phonon ones near Γ calculated on meshes two and four times as fine. For longer waves than were calculated, both are taken to fall as the square of the frequency. What the full solution of the Boltzmann equation adds to the relaxation times' result was taken from a mesh of 9,261 wavevectors, and the tunnelling between branches was added."], "known_error": "This method missed our pass mark against measurements at 300 K. For 11 impurities that give few free carriers, r²SCAN's added thermal resistivity is typically off by a factor of 1.6, either way, where the mark was 1.5. The worst three are off by 2.5 to 3, and the conductivity itself typically by 22%. Of 21 pairs of their samples that differ clearly, 15 are in the right order. A twelfth impurity gave no result. No interstitial is in that check. It's much worse for dopants that give free carriers. For five in Si, 3C-SiC and GaN, the measured added resistivity is typically four times r²SCAN's, and can be far more, probably because the carriers' own scattering is left out. So these values aren't those of a crystal with that many free carriers. The change in the force constants is cut off beyond the nearest atoms, in every method alike. Against r²SCAN's own forces for a frozen sound wave, on ten dopants, that put the bonds' part of the scattering off by about 10% in the middle of the acoustic band, and by a typical factor of 1.5 (2.7 at worst) at the lowest frequencies tested, either way. Against published calculations of 12 defects, r²SCAN's added resistivity is within 40% for nine. For three shallow dopants it's about two to four times smaller than theirs, which we haven't explained."}, "results": {"r²SCAN": {"mean_conductivity_at_300_K_without_free_carriers_W_per_m_K": {"pure": 1450, "1e17 per cm³": 1370, "1e18 per cm³": 931, "1e19 per cm³": 270, "1e20 per cm³": 57.8, "1e21 per cm³": 13.0}, "defects_per_cm3_that_lower_it_by": {"a tenth": 1.9e+17, "half": 1.9e+18}, "with_1e20_defects_per_cm3": {"fall_at_300_K_percent": 96, "added_thermal_resistivity_at_300_K_m_K_per_kW": 17, "conductivity_at_300_K_with_part_of_the_scattering_W_per_m_K": {"the change of the bonds alone, as if the guest had no mass": 67.7}, "other_conductivities_W_per_m_K": {"at 200 K": {"pure": 2620, "with_defects": 70.6}, "at 400 K": {"pure": 882, "with_defects": 51.1}, "at 600 K": {"pure": 435, "with_defects": 43.3}, "with boundaries that limit free paths to 20 nm, at 300 K": {"pure": 24.7, "with_defects": 13.0}, "with boundaries that limit free paths to 100 nm, at 300 K": {"pure": 111, "with_defects": 23.1}, "with boundaries that limit free paths to 1000 nm, at 300 K": {"pure": 617, "with_defects": 32.3}}, "below_which_half_of_the_heat_is_carried_by_relaxation_times_at_300_K": {"frequency_THz": {"pure": 5.7}, "free_path_nm": {"pure": 870}}, "mean_scattering_rates_of_phonons_at_300_K_per_ns": {"1.5 THz": {"by_the_defects": 8.5, "by_their_bonds_alone": 6.2, "in_the_pure_crystal": 3.8}, "2 THz": {"by_the_defects": 47, "by_their_bonds_alone": 30, "in_the_pure_crystal": 7.9}, "3 THz": {"by_the_defects": 300, "by_their_bonds_alone": 140, "in_the_pure_crystal": 8.1}, "4 THz": {"by_the_defects": 180, "by_their_bonds_alone": 180, "in_the_pure_crystal": 4.7}, "6 THz": {"by_the_defects": 140, "by_their_bonds_alone": 130, "in_the_pure_crystal": 3.8}, "8 THz": {"by_the_defects": 120, "by_their_bonds_alone": 110, "in_the_pure_crystal": 9.2}}}, "lowest_resonance": {"frequency_THz": 2.7}, "the_guest's_neighbours": [{"to": "3 B", "distance_Å": 2.17, "stretching_constant_eV_per_Å2": 10.0}, {"to": "1 B", "distance_Å": 2.33, "stretching_constant_eV_per_Å2": 9.6}, {"to": "3 As", "distance_Å": 2.54, "stretching_constant_eV_per_Å2": 8.0}, {"to": "3 As", "distance_Å": 2.65, "stretching_constant_eV_per_Å2": 7.8}], "principal_stiffnesses_against_moving_that_atom_alone_eV_per_Å2": {"Ta": [26.6, 26.6, 39.1]}}, "HSE06": {"mean_conductivity_at_300_K_without_free_carriers_W_per_m_K": {"pure": 1620, "1e17 per cm³": 1520, "1e18 per cm³": 1010, "1e19 per cm³": 280, "1e20 per cm³": 57.8, "1e21 per cm³": 13.2}, "defects_per_cm3_that_lower_it_by": {"a tenth": 1.7e+17, "half": 1.7e+18}, "with_1e20_defects_per_cm3": {"fall_at_300_K_percent": 96, "added_thermal_resistivity_at_300_K_m_K_per_kW": 17, "conductivity_at_300_K_with_part_of_the_scattering_W_per_m_K": {"the change of the bonds alone, as if the guest had no mass": 67.2}, "other_conductivities_W_per_m_K": {"at 200 K": {"pure": 2810, "with_defects": 71.1}, "at 400 K": {"pure": 1010, "with_defects": 51.2}, "at 600 K": {"pure": 505, "with_defects": 43.9}, "with boundaries that limit free paths to 20 nm, at 300 K": {"pure": 25.3, "with_defects": 13.3}, "with boundaries that limit free paths to 100 nm, at 300 K": {"pure": 114, "with_defects": 23.6}, "with boundaries that limit free paths to 1000 nm, at 300 K": {"pure": 657, "with_defects": 32.5}}, "below_which_half_of_the_heat_is_carried_by_relaxation_times_at_300_K": {"frequency_THz": {"pure": 5.8}, "free_path_nm": {"pure": 960}}, "mean_scattering_rates_of_phonons_at_300_K_per_ns": {"1.5 THz": {"by_the_defects": 10, "by_their_bonds_alone": 7.2, "in_the_pure_crystal": 3.2}, "2 THz": {"by_the_defects": 69, "by_their_bonds_alone": 39, "in_the_pure_crystal": 6.8}, "3 THz": {"by_the_defects": 270, "by_their_bonds_alone": 150, "in_the_pure_crystal": 7.6}, "4 THz": {"by_the_defects": 190, "by_their_bonds_alone": 180, "in_the_pure_crystal": 4.7}, "6 THz": {"by_the_defects": 140, "by_their_bonds_alone": 140, "in_the_pure_crystal": 3.5}, "8 THz": {"by_the_defects": 130, "by_their_bonds_alone": 120, "in_the_pure_crystal": 8.4}}}, "lowest_resonance": {"frequency_THz": 2.4}, "the_guest's_neighbours": [{"to": "3 B", "distance_Å": 2.15, "stretching_constant_eV_per_Å2": 10.9}, {"to": "1 B", "distance_Å": 2.31, "stretching_constant_eV_per_Å2": 10.4}, {"to": "3 As", "distance_Å": 2.52, "stretching_constant_eV_per_Å2": 9.1}, {"to": "3 As", "distance_Å": 2.63, "stretching_constant_eV_per_Å2": 8.7}], "principal_stiffnesses_against_moving_that_atom_alone_eV_per_Å2": {"Ta": [27.9, 27.9, 41.7]}}, "PBEsol": {"mean_conductivity_at_300_K_without_free_carriers_W_per_m_K": {"pure": 1250, "1e17 per cm³": 1190, "1e18 per cm³": 852, "1e19 per cm³": 267, "1e20 per cm³": 60.5, "1e21 per cm³": 14.3}, "defects_per_cm3_that_lower_it_by": {"a tenth": 2.3e+17, "half": 2.3e+18}, "with_1e20_defects_per_cm3": {"fall_at_300_K_percent": 95, "added_thermal_resistivity_at_300_K_m_K_per_kW": 16, "conductivity_at_300_K_with_part_of_the_scattering_W_per_m_K": {"the change of the bonds alone, as if the guest had no mass": 72.1}, "other_conductivities_W_per_m_K": {"at 200 K": {"pure": 2250, "with_defects": 76.1}, "at 400 K": {"pure": 770, "with_defects": 52.7}, "at 600 K": {"pure": 382, "with_defects": 44.0}, "with boundaries that limit free paths to 20 nm, at 300 K": {"pure": 24.3, "with_defects": 12.9}, "with boundaries that limit free paths to 100 nm, at 300 K": {"pure": 108, "with_defects": 23.1}, "with boundaries that limit free paths to 1000 nm, at 300 K": {"pure": 569, "with_defects": 32.9}}, "below_which_half_of_the_heat_is_carried_by_relaxation_times_at_300_K": {"frequency_THz": {"pure": 5.4}, "free_path_nm": {"pure": 840}}, "mean_scattering_rates_of_phonons_at_300_K_per_ns": {"1.5 THz": {"by_the_defects": 7.2, "by_their_bonds_alone": 4.8, "in_the_pure_crystal": 3.5}, "2 THz": {"by_the_defects": 37, "by_their_bonds_alone": 23, "in_the_pure_crystal": 7.3}, "3 THz": {"by_the_defects": 280, "by_their_bonds_alone": 120, "in_the_pure_crystal": 6.9}, "4 THz": {"by_the_defects": 180, "by_their_bonds_alone": 180, "in_the_pure_crystal": 4.9}, "6 THz": {"by_the_defects": 140, "by_their_bonds_alone": 140, "in_the_pure_crystal": 4.0}, "8 THz": {"by_the_defects": 100, "by_their_bonds_alone": 96, "in_the_pure_crystal": 11}}}, "lowest_resonance": {"frequency_THz": 2.8}, "the_guest's_neighbours": [{"to": "3 B", "distance_Å": 2.16, "stretching_constant_eV_per_Å2": 10.8}, {"to": "1 B", "distance_Å": 2.3, "stretching_constant_eV_per_Å2": 9.8}, {"to": "3 As", "distance_Å": 2.53, "stretching_constant_eV_per_Å2": 8.6}, {"to": "3 As", "distance_Å": 2.63, "stretching_constant_eV_per_Å2": 8.1}], "principal_stiffnesses_against_moving_that_atom_alone_eV_per_Å2": {"Ta": [27.4, 27.4, 38.4]}}}, "agreement": "At 300 K, 1e20 of these defects per cm³ lower the mean conductivity by 96% in r²SCAN, 96% in HSE06 and 95% in PBEsol. So the methods agree closely on the added resistivity, whose largest value is 1.06 times the smallest. The lowest resonance is at 2.7 THz in r²SCAN, 2.4 THz in HSE06 and 2.8 THz in PBEsol.", "structure": {"host": {"cell_in_Å": {"r²SCAN": {"a": 4.787}, "HSE06": {"a": 4.768}, "PBEsol": {"a": 4.778}}, "sites_in_r²SCAN": [["B", "4a", 0.0, 0.0, 0.0], ["As", "4c", 0.25, 0.25, 0.25]], "starting_structure": "a measured one from the Crystallography Open Database"}, "the_guest's_place_in_r²SCAN_as_fractions_of_the_cell": [0.254, 0.254, 0.755], "nearby_atoms_in_r²SCAN_in_Å_from_the_guest_with_x_along_a_and_y_in_the_plane_of_a_and_b": [["Ta", 0.0, 0.0, 0.0], ["B", -1.36, -1.36, 1.01], ["B", -1.35, 1.02, -1.36], ["B", 1.02, -1.35, -1.36], ["B", 1.35, 1.35, 1.34], ["As", 0.13, 0.13, 2.53], ["As", 0.12, 2.54, 0.12], ["As", 2.54, 0.12, 0.12], ["As", -2.65, -0.08, -0.09], ["As", -0.08, -2.65, -0.09], ["As", -0.08, -0.08, -2.65]]}, "notes": {"on all the methods": ["These values are for this defect alone, spread at random, with no clusters or precipitates. The higher concentrations may be far more than the crystal can dissolve.", "A charged defect comes with free carriers or with other defects that balance its charge, and their own scattering is left out, as is any heat that carriers conduct. For a shallow dopant, the free carriers can scatter more than the dopant does.", "Spin–orbit coupling is left out.", "In r²SCAN, the added resistivity at 1e20 per cm³ changes by 8.7% without the finest mesh of wavevectors, by relaxation times.", "In the small supercell, one k-point leaves a force of up to 0.32 eV/Å in r²SCAN on the structure that was relaxed with several. So the defect feels its periodic images strongly there, and the other methods' differences from r²SCAN are less sure.", "The pure crystal's own force constants and scattering rates were calculated once beforehand, in 80 core-hours, which the runs below leave out.", "VASP prints its BRMIX warning once in a charged cell's first, rough run, since that starts from neutral atoms' density. That one is harmless."]}, "run_times": ["r²SCAN relaxation in VASP, 2 runs (65 to 217 atoms): 364 to 737 s each on 32 vCPUs (AMD EPYC, Intel Xeon).", "r²SCAN relaxation in VASP (65 atoms): 36 s on 16 vCPUs (Intel Xeon).", "r²SCAN force constants in VASP (65 atoms): 993 s on 16 vCPUs (AMD EPYC).", "the change in the force constants, and the supercell's stability, 4 runs: 2 to 3 s each on 4 vCPUs (AMD EPYC).", "r²SCAN force constants in VASP, 3 runs (217 atoms): 890 to 2,183 s each on 32 vCPUs (AMD EPYC).", "the T-matrix, and the Boltzmann equation in phono3py, 3 runs: 283 to 476 s each on 16 vCPUs (AMD EPYC, Intel Xeon).", "the scattering's phase shifts, for any resonances, 3 runs: 64 to 81 s each on 16 vCPUs (AMD EPYC).", "HSE06 relaxation in VASP (65 atoms): 319 s on 16 vCPUs (AMD EPYC).", "HSE06 force constants in VASP (65 atoms): 2,173 s on 16 vCPUs (AMD EPYC).", "PBEsol relaxation in VASP (65 atoms): 54 s on 16 vCPUs (AMD EPYC).", "PBEsol force constants in VASP (65 atoms): 456 s on 16 vCPUs (Intel Xeon)."]}